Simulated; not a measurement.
{"material": "amorphous Sb₂₁Si₁₆Te₅₆.₇Se₆.₃", "family": "chalcogenide glasses", "design": {"Ge": 0, "As": 0, "Sb": 21, "Si": 16, "Ga": 0, "chalcogens": {"Te": 90, "Se": 10}}, "nominal_atomic_percent": {"Sb": 21, "Si": 16, "Te": 56.7, "Se": 6.3}, "method": "One small cell of this glass, which a learned potential quenched from the melt. r²SCAN-D3 in the DFT code relaxed the atoms without spin, in a cell whose volume the potential had set, and HSE06 was run on the result. A gap lies between a cell's highest filled and lowest empty levels at Γ. The gap without tail states leaves about four orbitals per hundred atoms out of each band. The formation energy is from the elements' crystals, with no correction. The quench is many orders of magnitude faster than any real melt's, and the glass has no hydrogen or pores, so a deposited film may be denser or lighter. This composition may crystallise or unmix when it is really melted. In tests r²SCAN-D3 lowered the potential's resting cells by 20 to 75 meV/atom, so the potential's structures are approximate. No glass with Sb and without Ge was compared with measurements. In such selenides this potential has given Sb four Se at 2.72 Å, where measured Ge–Ga–Sb–Se glasses have three at 2.58 Å, so this network may be its artefact.", "check_against_measurements": "None of these values has been checked against measurements.", "atoms_in_the_cell": {"Sb": 16, "Se": 5, "Si": 13, "Te": 45}, "shows_crystalline_order": false, "formation_energy_ev_per_atom": -0.033, "r2scan_gap_ev": 0.658, "r2scan_gap_without_tail_states_ev": 1.217, "hse06_gap_ev": 0.943, "hse06_gap_without_tail_states_ev": 1.551, "relaxation": {"converged": true, "steps": 11, "energy_change_ev": -2.308, "largest_force_left_ev_per_angstrom": 0.051}, "structure_from_the_learned_potential": {"cubic_cell_side_angstrom": 14.114, "positions_angstrom": {"Sb": [[2.289, 11.09, 2.424], [7.51, 3.07, 5.069], [13.62, 11.244, 9.277], [4.885, 11.525, 13.273], [3.793, 6.277, 8.79], [13.024, 0.338, 4.505], [6.458, 6.165, 11.793], [2.186, 7.183, 1.79], [0.123, 3.436, 8.62], [9.352, 11.239, 2.312], [4.287, 0.87, 4.513], [11.261, 10.371, 5.827], [10.74, 6.685, 8.429], [2.923, 1.178, 0.143], [3.556, 2.292, 7.199], [10.659, 11.961, 12.104]], "Se": [[12.307, 2.412, 11.827], [4.151, 9.623, 3.834], [6.823, 13.141, 12.467], [10.575, 1.434, 4.175], [13.119, 4.259, 3.251]], "Si": [[0.243, 7.65, 6.809], [10.327, 1.275, 12.092], [8.48, 8.783, 13.943], [5.703, 13.041, 7.987], [4.904, 4.243, 2.794], [10.871, 5.692, 0.351], [9.492, 11.92, 8.648], [5.296, 0.412, 11.535], [2.145, 0.104, 7.486], [10.962, 3.471, 3.262], [12.893, 5.919, 1.62], [3.06, 8.886, 5.661], [10.812, 3.96, 11.018]], "Te": [[6.761, 2.55, 2.396], [7.126, 11.179, 8.983], [10.982, 9.972, 9.42], [8.563, 6.539, 0.997], [6.663, 5.381, 8.963], [1.067, 9.261, 10.547], [7.794, 8.649, 11.534], [2.031, 13.354, 5.072], [5.15, 2.458, 13.022], [10.327, 14.025, 9.89], [6.214, 13.078, 5.531], [5.412, 5.001, 5.172], [8.154, 7.172, 7.369], [2.938, 13.513, 11.775], [2.107, 6.51, 5.473], [13.996, 0.52, 8.473], [9.449, 5.045, 4.525], [11.327, 6.232, 12.013], [4.916, 6.158, 1.167], [10.708, 3.825, 8.477], [0.713, 5.556, 0.023], [12.113, 6.93, 5.93], [2.4, 9.449, 0.091], [4.261, 13.097, 1.545], [0.339, 6.898, 9.231], [13.432, 12.407, 11.901], [6.842, 10.159, 1.183], [0.857, 10.054, 6.247], [6.104, 1.126, 9.187], [2.675, 3.077, 2.703], [10.372, 3.253, 0.818], [3.887, 7.23, 11.433], [8.549, 3.073, 11.848], [13.877, 12.541, 0.939], [10.054, 12.863, 6.409], [10.181, 13.942, 14.111], [13.897, 0.995, 1.876], [2.665, 3.342, 9.868], [13.36, 8.155, 2.606], [4.639, 8.825, 7.611], [12.462, 11.783, 3.598], [10.799, 9.753, 0.291], [9.09, 9.33, 4.38], [1.141, 3.276, 5.986], [3.343, 12.244, 8.576]]}}, "structure_relaxed_by_dft": {"cubic_cell_side_angstrom": 14.114, "positions_angstrom": {"Sb": [[2.364, 11.27, 2.434], [7.54, 3.2, 5.089], [13.342, 10.978, 9.067], [5.176, 11.49, 13.351], [3.522, 6.078, 8.69], [13.069, 0.431, 4.489], [6.21, 6.051, 11.966], [2.257, 7.288, 1.818], [0.11, 3.008, 8.788], [9.477, 11.373, 2.395], [4.03, 1.127, 4.302], [11.442, 10.555, 5.656], [10.945, 6.689, 8.533], [2.963, 0.907, 0.055], [3.538, 2.359, 7.07], [10.563, 11.658, 12.225]], "Se": [[12.241, 2.374, 11.776], [4.198, 9.584, 3.901], [7.008, 13.174, 12.475], [10.514, 1.563, 4.241], [13.129, 4.327, 3.27]], "Si": [[0.247, 7.569, 6.66], [10.345, 1.085, 12.0], [8.318, 8.722, 14.08], [5.76, 13.149, 7.853], [4.928, 4.381, 2.721], [10.85, 5.625, 0.42], [9.427, 12.143, 8.554], [5.438, 0.455, 11.549], [2.261, 0.061, 7.392], [10.951, 3.585, 3.345], [12.922, 6.036, 1.62], [3.112, 8.775, 5.665], [10.685, 3.915, 11.039]], "Te": [[6.712, 2.59, 2.447], [7.132, 11.219, 8.77], [10.647, 9.979, 9.135], [8.596, 6.593, 1.236], [6.736, 5.315, 9.066], [0.097, 8.998, 10.814], [7.411, 8.66, 11.757], [1.87, 13.446, 4.967], [5.14, 2.469, 13.034], [10.559, 0.013, 9.682], [6.308, 13.611, 5.501], [5.467, 5.166, 5.098], [8.117, 7.398, 7.994], [3.209, 13.343, 11.783], [2.103, 6.433, 5.366], [0.048, 0.141, 8.57], [9.484, 5.172, 4.633], [11.218, 6.176, 12.051], [4.994, 6.336, 1.06], [10.586, 3.91, 8.517], [0.714, 5.791, 14.074], [12.016, 7.077, 5.882], [2.427, 9.61, 0.142], [4.566, 13.086, 1.65], [0.464, 6.62, 9.044], [13.377, 11.729, 11.879], [6.871, 10.198, 1.428], [0.883, 9.992, 6.228], [6.15, 1.163, 9.199], [2.726, 3.268, 2.442], [10.259, 3.254, 0.96], [3.62, 6.865, 11.427], [8.554, 2.859, 11.923], [0.482, 13.001, 0.687], [10.176, 13.002, 6.329], [10.653, 13.813, 14.052], [13.875, 1.279, 1.917], [2.573, 3.067, 10.016], [13.264, 8.196, 2.808], [4.466, 8.658, 7.773], [12.525, 11.871, 3.331], [10.714, 9.696, 0.243], [9.198, 9.434, 4.319], [0.983, 3.176, 6.084], [3.487, 12.157, 8.323]]}}, "run_times": ["a learned potential's quench at 0.5 K/ps in LAMMPS, 4 melts to a run, 4 runs (399 to 400 atoms): 4,482 to 6,600 s each on 4 vCPUs (AMD EPYC).", "a learned potential's quench of 6 small cells in LAMMPS (79 atoms): 231 s on 4 vCPUs (AMD EPYC).", "r²SCAN-D3 relaxation, 6 runs (77 to 83 atoms): 163 to 682 s each on 16 vCPUs (AMD EPYC, Intel Xeon).", "r²SCAN-D3 single point, 6 runs (77 to 83 atoms): 8 to 21 s each on 16 vCPUs (AMD EPYC, Intel Xeon).", "HSE06 single point, 6 runs (77 to 83 atoms): 30 to 76 s each on 16 vCPUs (AMD EPYC, Intel Xeon)."]}